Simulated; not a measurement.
{"formula": "Ru2VGe", "space_group": "Fm-3m", "property": "relaxed structure and ground state", "method": {"name": "optB88-vdW", "program": "VASP 6.6.1", "in_general": "The crystal is relaxed with density functional theory in VASP, a plane-wave PAW code, using optB88-vdW, a nonlocal van der Waals functional, with spin. DFT starts from a learned potential's guess (PET-MAD or PET-OMat) where that lies near the starting structure, and from the starting structure too where the guess goes far. A few collinear magnetic orders are tried wherever a moment survives, and the relaxation keeps the starting symmetry unless such an order lowers it. All this is at 0 K, for perfectly ordered crystals, without zero-point energy, spin–orbit coupling or a Hubbard U. VASP gives the energies, forces and stresses, and our own optimiser moves the atoms and the cell, with the stress corrected for the finite cutoff.", "caveats": ["This functional's exchange is a GGA's, which makes a magnetic insulator's gap far too narrow, or closes it. In our test rev-vdW-DF2 gave NiCl₂ 1.0 eV, where HSE06 gave 4.2."]}, "notes": ["This functional's exchange is a GGA's, which makes a magnetic insulator's gap far too narrow, or closes it. In our test rev-vdW-DF2 gave NiCl₂ 1.0 eV, where HSE06 gave 4.2."], "caution": "Some of these results are doubtful; see the notes after them.", "structure": {"cell": {"a": 6.025}, "sites": [["Ru", "8c", 0.25, 0.25, 0.25], ["V", "4a", 0, 0, 0], ["Ge", "4b", 0.5, 0.5, 0.5]], "relaxed_in": "optB88-vdW", "starting_structure": "a calculated one from the Materials Project", "before_relaxation": {"space_group": "Fm-3m", "cell": {"a": 5.99}, "sites": [["Ru", "8c", 0.25, 0.25, 0.25], ["V", "4a", 0, 0, 0], ["Ge", "4b", 0.5, 0.5, 0.5]]}}, "values": {"volume_Å3_per_atom": 13.67, "density_g_per_cm3": 9.89, "formation_energy_eV_per_atom": -0.311, "band_gap_eV": 0.0, "magnetic_order": "ferromagnetic", "net_spin_moment_μB_per_formula_unit": 1.0, "largest_atomic_spin_moment_μB": 0.98}, "notes_on_the_results": {"notes": ["Relaxed Ru₂VGe: space group Fm-3m, 4 atoms in the primitive cell, 13.67 Å³ per atom, 9.89 g/cm³", "Neighbours: Ru has 4 V at 2.61 Å, 4 Ge at 2.61 Å and 6 Ru at 3.01 Å. V has 8 Ru at 2.61 Å and 6 Ge at 3.01 Å. Ge has 8 Ru at 2.61 Å and 6 V at 3.01 Å.", "Formation energy: −0.311 eV per atom, from hcp Ru (space group P6_3/mmc), bcc V (space group Im-3m) and Ge (space group Fd-3m).", "Magnetism: undecided, since the lowest states are too close to rank with confidence. One has opposed spins and no net moment, and the results here are for another, which is ferromagnetic, with a net moment of 1.00 μB per formula unit (μ₀M = 0.213 T). The moments within atomic spheres, whose radii are about 0.4 of each atom's shortest bond and so grow with it, are Ru −0.05, V 0.98 μB.", "This is the lowest state found from six collinear starts. On the structure relaxed from parallel spins, rougher runs with fewer k-points give the states these energies in meV per V, by the share of V–V pairs that are opposed: parallel, 0; 2/3 at 4.26 Å and none at 6.02 Å, +0.6; 1/4 at 4.26 Å and half at 6.02 Å, +12.6; 2/3 at 4.26 Å and 1/3 at 6.02 Å, +19.9. With each relaxed and with the full k-points, the best other state lies 2.4 meV per V higher. The list leaves out further states, from +28 up.", "Band gap (optB88-vdW): none, so it is a metal. The density of states at the Fermi level, averaged over about 0.1 eV, is 0.73 per eV per atom. Its spin polarisation is 99%, in favour of the majority spin. It is on the verge of being a half-metal, and isn't counted as one: the minority spin has a gap of 0.06 eV, with the Fermi level within 0.05 eV of its lower edge."]}, "run_times": {"this_calculation": ["The learned potential PET-OMat, first guess at the structure, which DFT may not use (4 atoms): 8 s on 4 vCPUs (Intel Xeon).", "VASP, optB88-vdW single point, 7 runs: from 26 s (4 atoms, 5×5×5 k-mesh, spin-polarised, light settings) to 3.8 min (8 atoms, 1,000 k-points, spin-polarised) on 16 vCPUs, summing to 8.8 min.", "VASP, optB88-vdW single point, 2 runs (16 atoms, 128 k-points, spin-polarised, light settings): 2.2 to 3.7 min each on 32 vCPUs (AMD EPYC).", "The learned potential PET-OMat, finite-difference Hessian to precondition DFT's relaxation, 3 runs: from 7 s (8 atoms) to 9 s (4 atoms) on 4 vCPUs (AMD EPYC), summing to 25 s.", "VASP, optB88-vdW relaxation, 3 runs (spin-polarised): from 1.8 min (4 atoms, 7×7×7 k-mesh, 3 steps) to 11 min (8 atoms, 1,000 k-points, 4 steps) on 16 vCPUs, summing to 16 min.", "VASP, optB88-vdW single point with band energies (4 atoms, 2,000 k-points, bands at 91 k-points, spin-polarised): 1.7 min on 16 vCPUs (Intel Xeon).", "Together these used 10 vCPU-hours."]}}